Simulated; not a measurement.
{"formula": "TiMoBi", "space_group": "Cmcm", "property": "relaxed structure and formation energy", "method": {"name": "r²SCAN+rVV10", "program": "our DFT code", "known_error": "On layered crystals in our tests, it missed measured formation enthalpies by 0.08 eV per atom and volumes by 1.9% on average. Its competing phases and elements may have used any of our builds. Put on one zero, their energies agreed within 0.13 meV per atom in nine of ten, but about one magnetic run in fifty ended in another state."}, "notes": ["A learned potential took the relaxation's first steps, and DFT finished it. No distortion of lower symmetry was looked for, except any that an order of spins or orbitals brings, so the crystal may be unstable against one.", "The values with spin–orbit coupling rest on a further run, with no atom moved and the spins started along c. All the others leave it out. In our tests on six compounds, our DFT code and VASP differed by 0.01 eV per atom on average in the coupling's effect on the formation energy.", "The hull is built from a list of measured and predicted phases of these elements, in the same method. Most of those were relaxed by a learned potential and then loosely by DFT, which in a few left the potential's cell as it was.", "In our tests the cohesive energies of 22 transition metals missed by 0.4 eV per atom on average, and a compound carries its elements' errors in proportion.", "Without spin–orbit coupling, which lowers free atoms of Tl, Pb, Bi and Po, the cohesive energy is too high.", "The states at the Fermi level are averaged over about 0.1 eV.", "Our list of phases has no other structure of this formula, so none was compared."], "caution": "Some of these results are doubtful; see the notes after them.", "structure": {"cell": {"a": 3.301, "b": 23.21, "c": 3.31}, "sites": [["Ti", "4c", 0, 0.1571, 0.25], ["Mo", "4c", 0, 0.2825, 0.25], ["Bi", "4c", 0, 0.4236, 0.25]], "relaxed_in": "r²SCAN+rVV10", "before_relaxation": {"source": "a calculated one from the Alexandria database", "space_group": "I4/mmm", "cell": {"a": 3.316, "c": 24.121}, "sites": [["Ti", "4e", 0, 0, 0.1602], ["Mo", "4e", 0, 0, 0.2817], ["Bi", "4e", 0, 0, 0.4204]]}}, "values": {"formation_energy_eV_per_atom": -0.117, "energy_above_hull_meV_per_atom": 80, "cohesive_energy_eV_per_atom": 4.61, "band_gap_eV": 0.0, "states_at_fermi_level_per_eV_per_atom": 0.94, "unenhanced_sommerfeld_coefficient_mJ_per_K2_per_mol_of_atoms": 2.21, "density_g_per_cm3": 9.24, "volume_Å3_per_atom": 21.13, "magnetic_order": "ferromagnetic", "kind_of_order_is_decided_in_this_method": true, "net_moment_μB_per_formula_unit": 0.21, "formation_energy_with_spin_orbit_eV_per_atom": -0.098, "band_gap_with_spin_orbit_eV": 0.0, "dimensions_of_bonding": 2, "is_polar": false, "nearest_neighbours_Å": {"Ti–Mo": 2.73, "Ti–Bi": 2.99}, "neighbours": {"Ti": "5 Mo (4 at 2.73 and 1 at 2.91 Å), 4 Bi at 2.99 Å and 4 Ti (2 at 3.30 and 2 at 3.31 Å)", "Mo": "5 Ti (4 at 2.73 and 1 at 2.91 Å), 8 Mo (4 at 2.78, 2 at 3.30 and 2 at 3.31 Å) and 1 Bi at 3.27 Å", "Bi": "4 Ti at 2.99 Å, 1 Mo at 3.27 Å and 4 Bi (2 at 3.30 and 2 at 3.31 Å)"}, "lowest_mixture_of_other_formulas": [{"formula": "TiMo4", "space_group": "R-3m", "share_of_atoms": 0.417, "formation_energy_eV_per_atom": -0.136, "structure_is_from": "OQMD"}, {"formula": "Ti8Bi9", "space_group": "P4/nmm", "share_of_atoms": 0.405, "formation_energy_eV_per_atom": -0.258, "structure_is_from": "the Materials Project"}, {"formula": "TiBi2", "space_group": "I4/mcm", "share_of_atoms": 0.179, "formation_energy_eV_per_atom": -0.205, "structure_is_by_analogy": true}], "energy_above_that_mixture_meV_per_atom": 80}, "notes_on_the_results": {"notes": ["The crystal's relaxation began in space group I4/mmm with 6 atoms in the primitive cell, and didn't keep that symmetry.", "The strongest bonds, judged by their lengths, form layers, and the shortest contact between those is Bi–Bi at 3.91 Å.", "The formation energy is relative to ω-Ti (lower in r²SCAN+rVV10 than its usual form), bcc Mo and rhombohedral Bi.", "DFT often gives a metal weak moments that the real one lacks, so this one's may not be real.", "Its states at the Fermi level have no value with spin–orbit coupling, since the ground state and the further runs with it and without it don't all have the same net moment, which may or may not be the coupling's doing."]}, "run_times": {"relaxation_and_ground_state": ["The learned potential PET-MAD, first guess at the structure, which DFT may not use (6 atoms): 15 s on 4 vCPUs (AMD EPYC).", "Our DFT code, r²SCAN+rVV10 single point, 14 runs: from 5 s (6 atoms, 256 k-points, light settings) to 34 s (12 atoms, 128 k-points, spin-polarised, light settings) on 4 vCPUs (AMD EPYC), summing to 3.9 min.", "Our DFT code, r²SCAN+rVV10 single point, 7 runs (spin-polarised): from 8 s (12 atoms, 128 k-points, light settings) to 34 s (24 atoms, 128 k-points, light settings) on 16 vCPUs (AMD EPYC), summing to 2.1 min.", "Our DFT code, r²SCAN+rVV10 relaxation, 5 runs: from 9 s (6 atoms, 675 k-points, 5 steps) to 2.3 min (12 atoms, 576 k-points, spin-polarised, 9 steps) on 16 vCPUs (AMD EPYC), summing to 3.2 min.", "Our DFT code, r²SCAN+rVV10 single point with band energies (6 atoms, 720 k-points, bands at 432 k-points, spin-polarised): 21 s on 16 vCPUs (AMD EPYC).", "Our DFT code, r²SCAN+rVV10 single point with density of states (6 atoms, 144 k-points, 1,152-point k-mesh for the density of states, spin-polarised): 16 s on 16 vCPUs (AMD EPYC).", "Our DFT code, r²SCAN+rVV10+SOC single point with density of states (6 atoms, 144 k-points, 1,152-point k-mesh for the density of states): 36 s on 16 vCPUs (AMD EPYC).", "Together these used 2.0 vCPU-hours."]}}